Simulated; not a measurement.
{"material": "amorphous Al₀.₉Ta₀.₁O₁.₆ on 4H-SiC", "family": "amorphous insulators on GaN and silicon carbide", "design": {"channel": "4H-SiC", "host": "Al", "guest": "Ta", "share": 0.1, "nitrogen": 0}, "what": "one periodic stack of amorphous Al₀.₉Ta₀.₁O₁.₆ and 4H-SiC(0001), with two interfaces", "formula": "Al38Ta4C120H24O79Si120", "method": "Quenched from the melt with the learned potential PET-MAD, and partly relaxed in r²SCAN with the channel's inner planes held. The barriers use this stack's line-up, HSE06 edges for the channel, and dielectric-dependent PBE0 edges for the vibrating glass. The channel is two mirrored halves, whose backs are capped with hydrogen and face each other across a gap.", "check_against_measurements": {"summary": "Barriers for holes were compared with 18 photoemission values from three groups, mostly of simple oxides on GaN. A change of insulator within one group's values was 0.63 eV off, against 1.03 eV for predicting no change, but among the metal oxides alone it was hardly better than predicting no change. Barriers for electrons failed the same check (1.6 eV off, no better than no change), and oxynitrides, the interface's own dipole and the other properties are unchecked.", "properties": {"barrier for holes": {"bar": "missed, with an error in a change of 0.63 eV, where 0.5 was allowed and predicting no change gives 1.03", "least_change_taken_as_resolved": "0.65 eV"}}, "failed": {"barrier for electrons": "an error in a change of 1.63 eV, against a bar of 0.50 and 1.60 for predicting no change"}}, "known_limit": "Against 12 measured cases on GaN and SiC, ten of this method's conduction edges were within about 0.8 eV, as often high as low. MgO's was about 3 eV too low, and that of an oxide of Al and Ti 1.5 eV too high. So a change in the barrier for electrons between insulators was no better than predicting none.", "caveats": ["By our own rule, a cell is partly crystallised if its cations' strongest Bragg peak is over half a perfect crystal's. Glassy ones have 0.15 to 0.4 of it, and some lie between.", "The hybrid's gaps of these glasses can miss those of real films by about 2 eV either way. Silica's is 9.9 eV against a measured 8.9 (Afanas'ev and Stesmans, 2000), and MgO's barriers on GaN are 2.3 eV for holes and 0.1 for electrons, against a measured 1.2 and 2.8 (Supardan and colleagues, 2019)."], "against_photoemission": "This very pair wasn't compared. In the check's Al₂O₃ on 4H-SiC, the insulator's conduction edge over the channel's valence edge is 0.82 eV below one group's measured value, and the barrier for holes is 0.71 eV above one group's measured value. This design may miss by another amount.", "quench_ps": 13.8, "partly_crystallised": false, "strongest_bragg_peak_of_the_cations": 0.279, "barriers_ev": {"electrons": 1.337, "holes": 2.682}, "r2scan_gap_at_one_k_point_ev": 2.707, "largest_force_left_ev_angstrom": 0.093, "structure_from_learned_potential": {"lattice_angstrom": [[9.228, 5.328, 0.0], [-9.228, 5.328, 0.0], [0.0, 0.0, 44.54]], "sites_fractional": [["Si", 0.0017, 0.5035, 0.6147], ["Si", 0.1687, 0.8426, 0.6166], ["Si", 0.0018, 0.0051, 0.6144], ["Si", 0.167, 0.3354, 0.6145], ["Si", 0.3334, 0.665, 0.6155], ["Si", 0.3396, 0.1675, 0.6154], ["Si", 0.5054, 0.5043, 0.6141], ["Si", 0.6674, 0.8336, 0.6156], ["Si", 0.5024, 0.0015, 0.6151], ["Si", 0.6729, 0.3354, 0.617], ["Si", 0.8406, 0.6734, 0.616], ["Si", 0.8323, 0.1644, 0.6146], ["C", 0.1684, 0.6718, 0.6022], ["C", 0.337, 0.0019, 0.6007], ["C", 0.1717, 0.1703, 0.6016], ["C", 0.335, 0.4997, 0.6007], ["C", 0.5008, 0.8333, 0.6019], ["C", 0.5055, 0.3355, 0.6024], ["C", 0.672, 0.6709, 0.6011], ["C", 0.8333, 0.9993, 0.6008], ["C", 0.6687, 0.169, 0.6011], ["C", 0.8349, 0.5025, 0.6021], ["C", 0.0027, 0.8389, 0.6008], ["C", 0.9995, 0.3343, 0.6009], ["Si", 0.167, 0.6681, 0.5592], ["Si", 0.3337, 1.0, 0.5588], ["Si", 0.1679, 0.1673, 0.5588], ["Si", 0.3334, 0.4997, 0.5585], ["Si", 0.4999, 0.8332, 0.5591], ["Si", 0.501, 0.3333, 0.5592], ["Si", 0.668, 0.668, 0.5588], ["Si", 0.8329, 0.9992, 0.5585], ["Si", 0.6669, 0.1674, 0.5588], ["Si", 0.8331, 0.5, 0.5591], ["Si", 0.0003, 0.8342, 0.5588], ["Si", 0.9996, 0.3334, 0.5586], ["C", 0.1667, 0.5, 0.5447], ["C", 0.3333, 0.8333, 0.5447], ["C", 0.1667, 1.0, 0.5447], ["C", 0.3333, 0.3333, 0.5447], ["C", 0.5, 0.6667, 0.5447], ["C", 0.5, 0.1667, 0.5447], ["C", 0.6667, 0.5, 0.5447], ["C", 0.8333, 0.8333, 0.5447], ["C", 0.6667, 1.0, 0.5447], ["C", 0.8333, 0.3333, 0.5447], ["C", 0.0, 0.6667, 0.5447], ["C", 0.0, 0.1667, 0.5447], ["Si", 0.1667, 0.5, 0.5022], ["Si", 0.3333, 0.8333, 0.5022], ["Si", 0.1667, 1.0, 0.5022], ["Si", 0.3333, 0.3333, 0.5022], ["Si", 0.5, 0.6667, 0.5022], ["Si", 0.5, 0.1667, 0.5022], ["Si", 0.6667, 0.5, 0.5022], ["Si", 0.8333, 0.8333, 0.5022], ["Si", 0.6667, 1.0, 0.5022], ["Si", 0.8333, 0.3333, 0.5022], ["Si", 0.0, 0.6667, 0.5022], ["Si", 0.0, 0.1667, 0.5022], ["C", 0.1667, 0.6667, 0.4881], ["C", 0.3333, 0.0, 0.4881], ["C", 0.1667, 0.1667, 0.4881], ["C", 0.3333, 0.5, 0.4881], ["C", 0.5, 0.8333, 0.4881], ["C", 0.5, 0.3333, 0.4881], ["C", 0.6667, 0.6667, 0.4881], ["C", 0.8333, 0.0, 0.4881], ["C", 0.6667, 0.1667, 0.4881], ["C", 0.8333, 0.5, 0.4881], ["C", 0.0, 0.8333, 0.4881], ["C", 0.0, 0.3333, 0.4881], ["Si", 0.1667, 0.6667, 0.4457], ["Si", 0.3333, 0.0, 0.4457], ["Si", 0.1667, 0.1667, 0.4457], ["Si", 0.3333, 0.5, 0.4457], ["Si", 0.5, 0.8333, 0.4457], ["Si", 0.5, 0.3333, 0.4457], ["Si", 0.6667, 0.6667, 0.4457], ["Si", 0.8333, 0.0, 0.4457], ["Si", 0.6667, 0.1667, 0.4457], ["Si", 0.8333, 0.5, 0.4457], ["Si", 0.0, 0.8333, 0.4457], ["Si", 0.0, 0.3333, 0.4457], ["C", 1.0, 0.5, 0.4317], ["C", 0.1667, 0.8333, 0.4317], ["C", 0.0, 0.0, 0.4317], ["C", 0.1667, 0.3333, 0.4317], ["C", 0.3333, 0.6667, 0.4317], ["C", 0.3333, 0.1667, 0.4317], ["C", 0.5, 0.5, 0.4317], ["C", 0.6667, 0.8333, 0.4317], ["C", 0.5, 1.0, 0.4317], ["C", 0.6667, 0.3333, 0.4317], ["C", 0.8333, 0.6667, 0.4317], ["C", 0.8333, 0.1667, 0.4317], ["Si", 1.0, 0.5, 0.3892], ["Si", 0.1667, 0.8333, 0.3892], ["Si", 0.0, 0.0, 0.3892], ["Si", 0.1667, 0.3333, 0.3892], ["Si", 0.3333, 0.6667, 0.3892], ["Si", 0.3333, 0.1667, 0.3892], ["Si", 0.5, 0.5, 0.3892], ["Si", 0.6667, 0.8333, 0.3892], ["Si", 0.5, 1.0, 0.3892], ["Si", 0.6667, 0.3333, 0.3892], ["Si", 0.8333, 0.6667, 0.3892], ["Si", 0.8333, 0.1667, 0.3892], ["C", 0.1667, 0.6667, 0.375], ["C", 0.3333, 0.0, 0.375], ["C", 0.1667, 0.1667, 0.375], ["C", 0.3333, 0.5, 0.375], ["C", 0.5, 0.8333, 0.375], ["C", 0.5, 0.3333, 0.375], ["C", 0.6667, 0.6667, 0.375], ["C", 0.8333, 0.0, 0.375], ["C", 0.6667, 0.1667, 0.375], ["C", 0.8333, 0.5, 0.375], ["C", 0.0, 0.8333, 0.375], ["C", 0.0, 0.3333, 0.375], ["H", 0.1667, 0.6667, 0.351], ["H", 0.3333, 0.0, 0.351], ["H", 0.1667, 0.1667, 0.351], ["H", 0.3333, 0.5, 0.351], ["H", 0.5, 0.8333, 0.351], ["H", 0.5, 0.3333, 0.351], ["H", 0.6667, 0.6667, 0.351], ["H", 0.8333, 0.0, 0.351], ["H", 0.6667, 0.1667, 0.351], ["H", 0.8333, 0.5, 0.351], ["H", 0.0, 0.8333, 0.351], ["H", 0.0, 0.3333, 0.351], ["Si", 0.9968, 0.5038, 0.0013], ["Si", 0.1665, 0.8451, 0.999], ["Si", 0.9977, 0.0009, 0.0016], ["Si", 0.1642, 0.3395, 0.9996], ["Si", 0.336, 0.6705, 0.0005], ["Si", 0.3385, 0.1718, 0.9995], ["Si", 0.4935, 0.4968, 0.9975], ["Si", 0.6634, 0.8392, 0.9989], ["Si", 0.4957, 0.9985, 0.0004], ["Si", 0.6683, 0.3406, 0.0002], ["Si", 0.8345, 0.6707, 0.9992], ["Si", 0.835, 0.1684, 0.9987], ["C", 0.1675, 0.6736, 0.0124], ["C", 0.3333, 0.0047, 0.0147], ["C", 0.1683, 0.1715, 0.0124], ["C", 0.3322, 0.5017, 0.014], ["C", 0.4994, 0.8359, 0.015], ["C", 0.5006, 0.3374, 0.0141], ["C", 0.6632, 0.6682, 0.0111], ["C", 0.8312, 0.0023, 0.0142], ["C", 0.6667, 0.1691, 0.0122], ["C", 0.8323, 0.505, 0.015], ["C", 0.9986, 0.835, 0.0147], ["C", 0.9978, 0.3354, 0.0142], ["Si", 0.167, 0.6684, 0.056], ["Si", 0.3332, 0.0007, 0.0567], ["Si", 0.1675, 0.1679, 0.056], ["Si", 0.3335, 0.5001, 0.0564], ["Si", 0.5001, 0.8337, 0.0569], ["Si", 0.5, 0.3342, 0.0564], ["Si", 0.6657, 0.6667, 0.0553], ["Si", 0.8324, 0.0002, 0.0565], ["Si", 0.6669, 0.1671, 0.0558], ["Si", 0.833, 0.501, 0.0569], ["Si", 0.9998, 0.8331, 0.0568], ["Si", 0.9994, 0.3332, 0.0566], ["C", 0.1667, 0.5, 0.0705], ["C", 0.3333, 0.8333, 0.0705], ["C", 0.1667, 1.0, 0.0705], ["C", 0.3333, 0.3333, 0.0705], ["C", 0.5, 0.6667, 0.0705], ["C", 0.5, 0.1667, 0.0705], ["C", 0.6667, 0.5, 0.0705], ["C", 0.8333, 0.8333, 0.0705], ["C", 0.6667, 1.0, 0.0705], ["C", 0.8333, 0.3333, 0.0705], ["C", 0.0, 0.6667, 0.0705], ["C", 0.0, 0.1667, 0.0705], ["Si", 0.1667, 0.5, 0.1131], ["Si", 0.3333, 0.8333, 0.1131], ["Si", 0.1667, 1.0, 0.1131], ["Si", 0.3333, 0.3333, 0.1131], ["Si", 0.5, 0.6667, 0.1131], ["Si", 0.5, 0.1667, 0.1131], ["Si", 0.6667, 0.5, 0.1131], ["Si", 0.8333, 0.8333, 0.1131], ["Si", 0.6667, 1.0, 0.1131], ["Si", 0.8333, 0.3333, 0.1131], ["Si", 0.0, 0.6667, 0.1131], ["Si", 0.0, 0.1667, 0.1131], ["C", 0.1667, 0.6667, 0.1272], ["C", 0.3333, 0.0, 0.1272], ["C", 0.1667, 0.1667, 0.1272], ["C", 0.3333, 0.5, 0.1272], ["C", 0.5, 0.8333, 0.1272], ["C", 0.5, 0.3333, 0.1272], ["C", 0.6667, 0.6667, 0.1272], ["C", 0.8333, 0.0, 0.1272], ["C", 0.6667, 0.1667, 0.1272], ["C", 0.8333, 0.5, 0.1272], ["C", 0.0, 0.8333, 0.1272], ["C", 0.0, 0.3333, 0.1272], ["Si", 0.1667, 0.6667, 0.1696], ["Si", 0.3333, 0.0, 0.1696], ["Si", 0.1667, 0.1667, 0.1696], ["Si", 0.3333, 0.5, 0.1696], ["Si", 0.5, 0.8333, 0.1696], ["Si", 0.5, 0.3333, 0.1696], ["Si", 0.6667, 0.6667, 0.1696], ["Si", 0.8333, 0.0, 0.1696], ["Si", 0.6667, 0.1667, 0.1696], ["Si", 0.8333, 0.5, 0.1696], ["Si", 0.0, 0.8333, 0.1696], ["Si", 0.0, 0.3333, 0.1696], ["C", 1.0, 0.5, 0.1836], ["C", 0.1667, 0.8333, 0.1836], ["C", 0.0, 0.0, 0.1836], ["C", 0.1667, 0.3333, 0.1836], ["C", 0.3333, 0.6667, 0.1836], ["C", 0.3333, 0.1667, 0.1836], ["C", 0.5, 0.5, 0.1836], ["C", 0.6667, 0.8333, 0.1836], ["C", 0.5, 1.0, 0.1836], ["C", 0.6667, 0.3333, 0.1836], ["C", 0.8333, 0.6667, 0.1836], ["C", 0.8333, 0.1667, 0.1836], ["Si", 1.0, 0.5, 0.2261], ["Si", 0.1667, 0.8333, 0.2261], ["Si", 0.0, 0.0, 0.2261], ["Si", 0.1667, 0.3333, 0.2261], ["Si", 0.3333, 0.6667, 0.2261], ["Si", 0.3333, 0.1667, 0.2261], ["Si", 0.5, 0.5, 0.2261], ["Si", 0.6667, 0.8333, 0.2261], ["Si", 0.5, 1.0, 0.2261], ["Si", 0.6667, 0.3333, 0.2261], ["Si", 0.8333, 0.6667, 0.2261], ["Si", 0.8333, 0.1667, 0.2261], ["C", 0.1667, 0.6667, 0.2403], ["C", 0.3333, 0.0, 0.2403], ["C", 0.1667, 0.1667, 0.2403], ["C", 0.3333, 0.5, 0.2403], ["C", 0.5, 0.8333, 0.2403], ["C", 0.5, 0.3333, 0.2403], ["C", 0.6667, 0.6667, 0.2403], ["C", 0.8333, 0.0, 0.2403], ["C", 0.6667, 0.1667, 0.2403], ["C", 0.8333, 0.5, 0.2403], ["C", 0.0, 0.8333, 0.2403], ["C", 0.0, 0.3333, 0.2403], ["H", 0.1667, 0.6667, 0.2643], ["H", 0.3333, 0.0, 0.2643], ["H", 0.1667, 0.1667, 0.2643], ["H", 0.3333, 0.5, 0.2643], ["H", 0.5, 0.8333, 0.2643], ["H", 0.5, 0.3333, 0.2643], ["H", 0.6667, 0.6667, 0.2643], ["H", 0.8333, 0.0, 0.2643], ["H", 0.6667, 0.1667, 0.2643], ["H", 0.8333, 0.5, 0.2643], ["H", 0.0, 0.8333, 0.2643], ["H", 0.0, 0.3333, 0.2643], ["O", 0.0076, 0.5041, 0.652], ["O", 0.2968, 0.8962, 0.7218], ["O", 0.2627, 0.3747, 0.7519], ["Al", 0.4352, 0.4667, 0.776], ["O", 0.6216, 0.9793, 0.9154], ["O", 0.082, 0.6116, 0.8099], ["Al", 0.6627, 0.3633, 0.7475], ["Al", 0.8899, 0.249, 0.7943], ["O", 0.8197, 0.3676, 0.8053], ["Al", 0.9135, 0.7293, 0.6892], ["Ta", 0.3211, 0.2656, 0.7245], ["O", 0.9816, 0.9852, 0.9656], ["Al", 0.005, 0.3645, 0.9404], ["Al", 0.9595, 0.7897, 0.8435], ["O", 0.3563, 0.6691, 0.964], ["O", 0.7246, 0.085, 0.8069], ["O", 0.296, 0.3738, 0.909], ["Al", 0.7768, 0.0028, 0.9363], ["Al", 0.4846, 0.0265, 0.731], ["Al", 0.8864, 0.4413, 0.6857], ["O", 0.3471, 0.1541, 0.6526], ["O", 0.7563, 0.8144, 0.7611], ["O", 0.3454, 0.8761, 0.8066], ["Al", 0.3458, 0.0088, 0.9416], ["O", 0.4444, 0.9711, 0.8617], ["Al", 0.1049, 0.5278, 0.844], ["O", 0.8628, 0.3781, 0.9196], ["O", 0.3563, 0.3688, 0.812], ["O", 0.6593, 0.8318, 0.6534], ["Ta", 0.9897, 0.8696, 0.9326], ["O", 0.9872, 0.622, 0.7027], ["Al", 0.1629, 0.685, 0.9077], ["O", 0.2477, 0.4914, 0.8527], ["Al", 0.996, 0.1777, 0.6754], ["O", 0.8527, 0.673, 0.9623], ["O", 0.8578, 0.6814, 0.6519], ["O", 0.6683, 0.4772, 0.9154], ["O", 0.7283, 0.657, 0.7015], ["O", 0.1378, 0.903, 0.8412], ["O", 0.2217, 0.5884, 0.7049], ["O", 0.8424, 0.8958, 0.918], ["O", 0.7918, 0.5349, 0.7644], ["O", 0.4774, 0.155, 0.9164], ["O", 0.669, 0.4397, 0.8492], ["O", 0.218, 0.6328, 0.7567], ["Al", 0.8338, 0.2152, 0.7202], ["Al", 0.2758, 0.8681, 0.8479], ["Al", 0.369, 0.53, 0.8837], ["O", 0.2314, 0.1044, 0.7492], ["O", 0.1479, 0.1931, 0.8597], ["O", 0.8531, 0.168, 0.9612], ["Al", 0.7264, 0.3138, 0.8413], ["O", 0.9756, 0.4906, 0.9651], ["Al", 0.5276, 0.1662, 0.6737], ["O", 0.6735, 0.3658, 0.9636], ["O", 0.4698, 0.9733, 0.9642], ["O", 0.885, 0.7016, 0.8091], ["O", 0.5175, 0.0146, 0.6519], ["O", 0.4624, 0.4657, 0.9605], ["O", 0.8842, 0.2384, 0.7564], ["O", 0.5248, 0.5253, 0.6503], ["Al", 0.1629, 0.0241, 0.6713], ["Al", 0.1399, 0.1997, 0.898], ["O", 0.0152, 0.0308, 0.6516], ["O", 0.4051, 0.4937, 0.7045], ["Al", 0.6808, 0.982, 0.6796], ["O", 0.5622, 0.1693, 0.7603], ["O", 0.0945, 0.7779, 0.7591], ["O", 0.679, 0.3256, 0.6551], ["O", 0.4366, 0.658, 0.9132], ["Al", 0.9033, 0.5513, 0.796], ["O", 0.6528, 0.8617, 0.9623], ["Al", 0.1547, 0.9303, 0.7361], ["O", 0.5209, 0.5426, 0.8652], ["Al", 0.6018, 0.811, 0.7483], ["O", 0.5504, 0.1979, 0.8201], ["O", 0.164, 0.8727, 0.6522], ["O", 0.931, 0.4156, 0.8582], ["Ta", 0.5656, 0.6448, 0.6848], ["O", 0.4636, 0.6324, 0.7576], ["O", 0.1375, 0.0366, 0.9137], ["Al", 0.164, 0.499, 0.6704], ["O", 0.158, 0.3626, 0.9626], ["O", 0.0527, 0.9018, 0.7026], ["O", 0.1798, 0.6928, 0.8667], ["O", 0.9789, 0.2207, 0.9079], ["O", 0.367, 0.1752, 0.9625], ["Al", 0.7574, 0.6768, 0.7801], ["O", 0.3222, 0.8483, 0.9196], ["Al", 0.5275, 0.4572, 0.8316], ["Al", 0.2049, 0.7409, 0.7844], ["O", 0.9805, 0.3392, 0.6936], ["O", 0.4405, 0.1877, 0.7064], ["O", 0.7061, 0.1947, 0.8718], ["O", 0.532, 0.9274, 0.7578], ["O", 0.3219, 0.6379, 0.6515], ["O", 0.6175, 0.0875, 0.7016], ["Al", 0.3009, 0.5461, 0.7361], ["O", 0.0017, 0.6943, 0.9178], ["O", 0.1451, 0.3369, 0.6517], ["O", 0.763, 0.3518, 0.7161], ["O", 0.1715, 0.1855, 0.6943], ["O", 0.8286, 0.1418, 0.6511], ["Al", 0.8381, 0.5139, 0.9389], ["O", 0.8384, 0.7218, 0.8714], ["O", 0.1705, 0.8855, 0.9627], ["O", 0.5814, 0.8139, 0.7066], ["O", 0.8484, 0.0685, 0.7015], ["O", 0.1557, 0.5214, 0.9198], ["O", 0.0534, 0.3245, 0.8132], ["Al", 0.6877, 0.5594, 0.8805], ["Al", 0.5221, 0.326, 0.9385], ["Al", 0.1921, 0.3197, 0.8325], ["O", 0.5068, 0.3854, 0.7494], ["Al", 0.1588, 0.6939, 0.7244], ["O", 0.5958, 0.5637, 0.7992], ["Al", 0.879, 0.2937, 0.8883], ["Al", 0.4718, 0.8207, 0.9361], ["Ta", 0.5434, 0.0525, 0.7975], ["Al", 0.5487, 0.0664, 0.8919], ["Al", 0.3167, 0.5064, 0.94]]}, "structure_after_r2scan": {"lattice_angstrom": [[9.228, 5.328, 0.0], [-9.228, 5.328, 0.0], [0.0, 0.0, 44.54]], "sites_fractional": [["Si", 0.0001, 0.4996, 0.6148], ["Si", 0.1674, 0.8388, 0.6165], ["Si", 0.0005, 0.0012, 0.6144], ["Si", 0.1656, 0.3316, 0.6145], ["Si", 0.3317, 0.6617, 0.6157], ["Si", 0.3377, 0.1641, 0.6154], ["Si", 0.5037, 0.5004, 0.614], ["Si", 0.6657, 0.8295, 0.6155], ["Si", 0.5002, 0.9979, 0.615], ["Si", 0.6705, 0.3312, 0.6169], ["Si", 0.8391, 0.6694, 0.616], ["Si", 0.8304, 0.1601, 0.6148], ["C", 0.1668, 0.6684, 0.6023], ["C", 0.3353, 0.9989, 0.6006], ["C", 0.1702, 0.167, 0.6016], ["C", 0.3339, 0.4969, 0.6009], ["C", 0.4993, 0.8301, 0.602], ["C", 0.5035, 0.3322, 0.6023], ["C", 0.6705, 0.6672, 0.6012], ["C", 0.8321, 0.9959, 0.6008], ["C", 0.6674, 0.1655, 0.6011], ["C", 0.8336, 0.4991, 0.6022], ["C", 0.0011, 0.8353, 0.6009], ["C", 0.9982, 0.3309, 0.6011], ["Si", 0.1667, 0.6676, 0.5593], ["Si", 0.3334, 0.9994, 0.5587], ["Si", 0.1677, 0.1668, 0.5588], ["Si", 0.3332, 0.4992, 0.5587], ["Si", 0.4996, 0.8326, 0.5591], ["Si", 0.5007, 0.3326, 0.5591], ["Si", 0.6679, 0.6674, 0.5588], ["Si", 0.8328, 0.9986, 0.5586], ["Si", 0.6668, 0.1668, 0.5589], ["Si", 0.8329, 0.4994, 0.5592], ["Si", 0.0, 0.8337, 0.5588], ["Si", 0.9993, 0.3327, 0.5587], ["C", 0.1667, 0.5, 0.5447], ["C", 0.3333, 0.8333, 0.5447], ["C", 0.1667, 1.0, 0.5447], ["C", 0.3333, 0.3333, 0.5447], ["C", 0.5, 0.6667, 0.5447], ["C", 0.5, 0.1667, 0.5447], ["C", 0.6667, 0.5, 0.5447], ["C", 0.8333, 0.8333, 0.5447], ["C", 0.6667, 1.0, 0.5447], ["C", 0.8333, 0.3333, 0.5447], ["C", 0.0, 0.6667, 0.5447], ["C", 0.0, 0.1667, 0.5447], ["Si", 0.1667, 0.5, 0.5022], ["Si", 0.3333, 0.8333, 0.5022], ["Si", 0.1667, 1.0, 0.5022], ["Si", 0.3333, 0.3333, 0.5022], ["Si", 0.5, 0.6667, 0.5022], ["Si", 0.5, 0.1667, 0.5022], ["Si", 0.6667, 0.5, 0.5022], ["Si", 0.8333, 0.8333, 0.5022], ["Si", 0.6667, 1.0, 0.5022], ["Si", 0.8333, 0.3333, 0.5022], ["Si", 0.0, 0.6667, 0.5022], ["Si", 0.0, 0.1667, 0.5022], ["C", 0.1667, 0.6667, 0.4881], ["C", 0.3333, 0.0, 0.4881], ["C", 0.1667, 0.1667, 0.4881], ["C", 0.3333, 0.5, 0.4881], ["C", 0.5, 0.8333, 0.4881], ["C", 0.5, 0.3333, 0.4881], ["C", 0.6667, 0.6667, 0.4881], ["C", 0.8333, 0.0, 0.4881], ["C", 0.6667, 0.1667, 0.4881], ["C", 0.8333, 0.5, 0.4881], ["C", 0.0, 0.8333, 0.4881], ["C", 0.0, 0.3333, 0.4881], ["Si", 0.1667, 0.6667, 0.4457], ["Si", 0.3333, 0.0, 0.4457], ["Si", 0.1667, 0.1667, 0.4457], ["Si", 0.3333, 0.5, 0.4457], ["Si", 0.5, 0.8333, 0.4457], ["Si", 0.5, 0.3333, 0.4457], ["Si", 0.6667, 0.6667, 0.4457], ["Si", 0.8333, 0.0, 0.4457], ["Si", 0.6667, 0.1667, 0.4457], ["Si", 0.8333, 0.5, 0.4457], ["Si", 0.0, 0.8333, 0.4457], ["Si", 0.0, 0.3333, 0.4457], ["C", 1.0, 0.5, 0.4317], ["C", 0.1667, 0.8333, 0.4317], ["C", 0.0, 0.0, 0.4317], ["C", 0.1667, 0.3333, 0.4317], ["C", 0.3333, 0.6667, 0.4317], ["C", 0.3333, 0.1667, 0.4317], ["C", 0.5, 0.5, 0.4317], ["C", 0.6667, 0.8333, 0.4317], ["C", 0.5, 1.0, 0.4317], ["C", 0.6667, 0.3333, 0.4317], ["C", 0.8333, 0.6667, 0.4317], ["C", 0.8333, 0.1667, 0.4317], ["Si", 1.0, 0.5, 0.3892], ["Si", 0.1667, 0.8333, 0.3892], ["Si", 0.0, 0.0, 0.3892], ["Si", 0.1667, 0.3333, 0.3892], ["Si", 0.3333, 0.6667, 0.3892], ["Si", 0.3333, 0.1667, 0.3892], ["Si", 0.5, 0.5, 0.3892], ["Si", 0.6667, 0.8333, 0.3892], ["Si", 0.5, 1.0, 0.3892], ["Si", 0.6667, 0.3333, 0.3892], ["Si", 0.8333, 0.6667, 0.3892], ["Si", 0.8333, 0.1667, 0.3892], ["C", 0.1667, 0.6667, 0.375], ["C", 0.3333, 0.0, 0.375], ["C", 0.1667, 0.1667, 0.375], ["C", 0.3333, 0.5, 0.375], ["C", 0.5, 0.8333, 0.375], ["C", 0.5, 0.3333, 0.375], ["C", 0.6667, 0.6667, 0.375], ["C", 0.8333, 0.0, 0.375], ["C", 0.6667, 0.1667, 0.375], ["C", 0.8333, 0.5, 0.375], ["C", 0.0, 0.8333, 0.375], ["C", 0.0, 0.3333, 0.375], ["H", 0.1667, 0.6667, 0.351], ["H", 0.3333, 0.0, 0.351], ["H", 0.1667, 0.1667, 0.351], ["H", 0.3333, 0.5, 0.351], ["H", 0.5, 0.8333, 0.351], ["H", 0.5, 0.3333, 0.351], ["H", 0.6667, 0.6667, 0.351], ["H", 0.8333, 0.0, 0.351], ["H", 0.6667, 0.1667, 0.351], ["H", 0.8333, 0.5, 0.351], ["H", 0.0, 0.8333, 0.351], ["H", 0.0, 0.3333, 0.351], ["Si", 0.9958, 0.5003, 0.0014], ["Si", 0.1657, 0.8418, 0.9995], ["Si", 0.9961, 0.9973, 0.0014], ["Si", 0.1636, 0.3367, 0.9999], ["Si", 0.3355, 0.6676, 0.0007], ["Si", 0.3379, 0.1689, 0.9997], ["Si", 0.4928, 0.4941, 0.9977], ["Si", 0.6629, 0.8362, 0.9992], ["Si", 0.495, 0.9957, 0.0007], ["Si", 0.6676, 0.3375, 0.0006], ["Si", 0.8339, 0.6676, 0.9994], ["Si", 0.8345, 0.1657, 0.999], ["C", 0.1668, 0.6706, 0.0124], ["C", 0.3327, 0.0021, 0.0149], ["C", 0.1671, 0.1684, 0.0122], ["C", 0.3316, 0.4992, 0.0142], ["C", 0.4989, 0.8332, 0.0152], ["C", 0.5001, 0.335, 0.0143], ["C", 0.663, 0.6659, 0.0112], ["C", 0.8308, 0.9998, 0.0144], ["C", 0.6661, 0.1666, 0.0123], ["C", 0.8319, 0.5023, 0.0152], ["C", 0.9979, 0.8327, 0.0149], ["C", 0.9973, 0.333, 0.0145], ["Si", 0.1669, 0.6679, 0.0559], ["Si", 0.333, 0.0003, 0.0567], ["Si", 0.1671, 0.1672, 0.0559], ["Si", 0.3333, 0.4996, 0.0564], ["Si", 0.4999, 0.8332, 0.0569], ["Si", 0.4999, 0.3338, 0.0564], ["Si", 0.6656, 0.6661, 0.0554], ["Si", 0.8323, 0.9998, 0.0565], ["Si", 0.6668, 0.1665, 0.0559], ["Si", 0.8328, 0.5006, 0.0569], ["Si", 0.9996, 0.8327, 0.0567], ["Si", 0.9993, 0.3327, 0.0566], ["C", 0.1667, 0.5, 0.0705], ["C", 0.3333, 0.8333, 0.0705], ["C", 0.1667, 1.0, 0.0705], ["C", 0.3333, 0.3333, 0.0705], ["C", 0.5, 0.6667, 0.0705], ["C", 0.5, 0.1667, 0.0705], ["C", 0.6667, 0.5, 0.0705], ["C", 0.8333, 0.8333, 0.0705], ["C", 0.6667, 1.0, 0.0705], ["C", 0.8333, 0.3333, 0.0705], ["C", 0.0, 0.6667, 0.0705], ["C", 0.0, 0.1667, 0.0705], ["Si", 0.1667, 0.5, 0.1131], ["Si", 0.3333, 0.8333, 0.1131], ["Si", 0.1667, 1.0, 0.1131], ["Si", 0.3333, 0.3333, 0.1131], ["Si", 0.5, 0.6667, 0.1131], ["Si", 0.5, 0.1667, 0.1131], ["Si", 0.6667, 0.5, 0.1131], ["Si", 0.8333, 0.8333, 0.1131], ["Si", 0.6667, 1.0, 0.1131], ["Si", 0.8333, 0.3333, 0.1131], ["Si", 0.0, 0.6667, 0.1131], ["Si", 0.0, 0.1667, 0.1131], ["C", 0.1667, 0.6667, 0.1272], ["C", 0.3333, 0.0, 0.1272], ["C", 0.1667, 0.1667, 0.1272], ["C", 0.3333, 0.5, 0.1272], ["C", 0.5, 0.8333, 0.1272], ["C", 0.5, 0.3333, 0.1272], ["C", 0.6667, 0.6667, 0.1272], ["C", 0.8333, 0.0, 0.1272], ["C", 0.6667, 0.1667, 0.1272], ["C", 0.8333, 0.5, 0.1272], ["C", 0.0, 0.8333, 0.1272], ["C", 0.0, 0.3333, 0.1272], ["Si", 0.1667, 0.6667, 0.1696], ["Si", 0.3333, 0.0, 0.1696], ["Si", 0.1667, 0.1667, 0.1696], ["Si", 0.3333, 0.5, 0.1696], ["Si", 0.5, 0.8333, 0.1696], ["Si", 0.5, 0.3333, 0.1696], ["Si", 0.6667, 0.6667, 0.1696], ["Si", 0.8333, 0.0, 0.1696], ["Si", 0.6667, 0.1667, 0.1696], ["Si", 0.8333, 0.5, 0.1696], ["Si", 0.0, 0.8333, 0.1696], ["Si", 0.0, 0.3333, 0.1696], ["C", 1.0, 0.5, 0.1836], ["C", 0.1667, 0.8333, 0.1836], ["C", 0.0, 0.0, 0.1836], ["C", 0.1667, 0.3333, 0.1836], ["C", 0.3333, 0.6667, 0.1836], ["C", 0.3333, 0.1667, 0.1836], ["C", 0.5, 0.5, 0.1836], ["C", 0.6667, 0.8333, 0.1836], ["C", 0.5, 1.0, 0.1836], ["C", 0.6667, 0.3333, 0.1836], ["C", 0.8333, 0.6667, 0.1836], ["C", 0.8333, 0.1667, 0.1836], ["Si", 1.0, 0.5, 0.2261], ["Si", 0.1667, 0.8333, 0.2261], ["Si", 0.0, 0.0, 0.2261], ["Si", 0.1667, 0.3333, 0.2261], ["Si", 0.3333, 0.6667, 0.2261], ["Si", 0.3333, 0.1667, 0.2261], ["Si", 0.5, 0.5, 0.2261], ["Si", 0.6667, 0.8333, 0.2261], ["Si", 0.5, 1.0, 0.2261], ["Si", 0.6667, 0.3333, 0.2261], ["Si", 0.8333, 0.6667, 0.2261], ["Si", 0.8333, 0.1667, 0.2261], ["C", 0.1667, 0.6667, 0.2403], ["C", 0.3333, 0.0, 0.2403], ["C", 0.1667, 0.1667, 0.2403], ["C", 0.3333, 0.5, 0.2403], ["C", 0.5, 0.8333, 0.2403], ["C", 0.5, 0.3333, 0.2403], ["C", 0.6667, 0.6667, 0.2403], ["C", 0.8333, 0.0, 0.2403], ["C", 0.6667, 0.1667, 0.2403], ["C", 0.8333, 0.5, 0.2403], ["C", 0.0, 0.8333, 0.2403], ["C", 0.0, 0.3333, 0.2403], ["H", 0.1667, 0.6667, 0.2643], ["H", 0.3333, 0.0, 0.2643], ["H", 0.1667, 0.1667, 0.2643], ["H", 0.3333, 0.5, 0.2643], ["H", 0.5, 0.8333, 0.2643], ["H", 0.5, 0.3333, 0.2643], ["H", 0.6667, 0.6667, 0.2643], ["H", 0.8333, 0.0, 0.2643], ["H", 0.6667, 0.1667, 0.2643], ["H", 0.8333, 0.5, 0.2643], ["H", 0.0, 0.8333, 0.2643], ["H", 0.0, 0.3333, 0.2643], ["O", 0.005, 0.4963, 0.6523], ["O", 0.2928, 0.8796, 0.7222], ["O", 0.262, 0.3609, 0.7519], ["Al", 0.434, 0.4524, 0.7763], ["O", 0.622, 0.9733, 0.916], ["O", 0.0827, 0.5949, 0.8105], ["Al", 0.6598, 0.3477, 0.7471], ["Al", 0.8844, 0.2239, 0.7935], ["O", 0.8211, 0.3477, 0.8059], ["Al", 0.9133, 0.7191, 0.6891], ["Ta", 0.3167, 0.2489, 0.7254], ["O", 0.9758, 0.977, 0.9654], ["Al", 0.0035, 0.3573, 0.9408], ["Al", 0.956, 0.7738, 0.843], ["O", 0.3582, 0.6646, 0.9642], ["O", 0.7178, 0.0607, 0.8064], ["O", 0.295, 0.3663, 0.9097], ["Al", 0.779, 0.9978, 0.9368], ["Al", 0.4812, 0.0133, 0.7299], ["Al", 0.8841, 0.4308, 0.6858], ["O", 0.3447, 0.15, 0.6527], ["O", 0.7535, 0.7974, 0.7621], ["O", 0.3446, 0.8618, 0.8072], ["Al", 0.3441, 0.0028, 0.9421], ["O", 0.4396, 0.9655, 0.8633], ["Al", 0.1084, 0.5259, 0.8461], ["O", 0.861, 0.3689, 0.9197], ["O", 0.3543, 0.3551, 0.8121], ["O", 0.6575, 0.8239, 0.6535], ["Ta", 0.9875, 0.8608, 0.9326], ["O", 0.9854, 0.6107, 0.7031], ["Al", 0.1636, 0.6783, 0.9086], ["O", 0.2428, 0.4771, 0.8525], ["Al", 0.9943, 0.17, 0.6751], ["O", 0.8527, 0.6677, 0.9625], ["O", 0.8551, 0.6761, 0.6521], ["O", 0.6674, 0.4692, 0.9158], ["O", 0.7283, 0.6429, 0.7022], ["O", 0.1336, 0.8895, 0.8406], ["O", 0.2177, 0.5725, 0.7053], ["O", 0.8416, 0.8888, 0.9179], ["O", 0.7898, 0.5144, 0.765], ["O", 0.4784, 0.1488, 0.917], ["O", 0.6651, 0.4224, 0.8495], ["O", 0.2168, 0.6176, 0.7571], ["Al", 0.8248, 0.199, 0.719], ["Al", 0.2759, 0.8625, 0.848], ["Al", 0.3677, 0.5188, 0.8836], ["O", 0.2286, 0.0881, 0.75], ["O", 0.154, 0.1843, 0.8608], ["O", 0.8546, 0.1645, 0.9616], ["Al", 0.7213, 0.2962, 0.8408], ["O", 0.9729, 0.4833, 0.9653], ["Al", 0.5228, 0.1585, 0.6729], ["O", 0.6731, 0.3618, 0.9639], ["O", 0.4681, 0.9682, 0.9647], ["O", 0.8832, 0.6806, 0.8092], ["O", 0.5111, 0.0084, 0.6517], ["O", 0.4606, 0.4612, 0.9609], ["O", 0.8677, 0.2189, 0.7557], ["O", 0.5218, 0.5159, 0.6504], ["Al", 0.161, 0.0164, 0.6713], ["Al", 0.1409, 0.1916, 0.8987], ["O", 0.0143, 0.0253, 0.6517], ["O", 0.4079, 0.4861, 0.7052], ["Al", 0.6835, 0.9711, 0.6796], ["O", 0.5588, 0.1546, 0.7596], ["O", 0.0928, 0.7625, 0.7595], ["O", 0.6741, 0.3184, 0.6548], ["O", 0.4344, 0.6502, 0.9128], ["Al", 0.9024, 0.5304, 0.7963], ["O", 0.6528, 0.8577, 0.9626], ["Al", 0.1509, 0.9144, 0.7363], ["O", 0.5184, 0.5281, 0.8652], ["Al", 0.601, 0.7964, 0.7486], ["O", 0.5504, 0.182, 0.8192], ["O", 0.1624, 0.8669, 0.6522], ["O", 0.9352, 0.4053, 0.8585], ["Ta", 0.5678, 0.6342, 0.685], ["O", 0.4617, 0.6187, 0.7584], ["O", 0.139, 0.0294, 0.9148], ["Al", 0.1627, 0.4924, 0.67], ["O", 0.1574, 0.3595, 0.9631], ["O", 0.0509, 0.8911, 0.7028], ["O", 0.1828, 0.6886, 0.8677], ["O", 0.9798, 0.2127, 0.9085], ["O", 0.3679, 0.1707, 0.9629], ["Al", 0.7571, 0.6583, 0.7801], ["O", 0.3207, 0.8407, 0.9207], ["Al", 0.5245, 0.4413, 0.8316], ["Al", 0.204, 0.7257, 0.7848], ["O", 0.9751, 0.3267, 0.6937], ["O", 0.4357, 0.167, 0.7068], ["O", 0.7066, 0.1841, 0.872], ["O", 0.5284, 0.9121, 0.7569], ["O", 0.3178, 0.6337, 0.6516], ["O", 0.6199, 0.0747, 0.7017], ["Al", 0.3014, 0.5332, 0.736], ["O", 0.0012, 0.6847, 0.9185], ["O", 0.1444, 0.3306, 0.6519], ["O", 0.7567, 0.3395, 0.7151], ["O", 0.1704, 0.1754, 0.6948], ["O", 0.8258, 0.134, 0.6512], ["Al", 0.8375, 0.5063, 0.9391], ["O", 0.8369, 0.707, 0.8713], ["O", 0.1688, 0.8813, 0.9631], ["O", 0.5832, 0.8013, 0.707], ["O", 0.8497, 0.056, 0.7012], ["O", 0.1543, 0.5145, 0.9205], ["O", 0.046, 0.2831, 0.8109], ["Al", 0.6853, 0.5452, 0.8802], ["Al", 0.5219, 0.3194, 0.9389], ["Al", 0.1873, 0.3017, 0.8322], ["O", 0.5044, 0.3703, 0.7495], ["Al", 0.1559, 0.6782, 0.725], ["O", 0.5954, 0.5468, 0.7993], ["Al", 0.8793, 0.2843, 0.8885], ["Al", 0.4728, 0.8151, 0.9366], ["Ta", 0.5417, 0.0365, 0.7962], ["Al", 0.5493, 0.0605, 0.8927], ["Al", 0.3159, 0.5008, 0.9402]]}, "definitions": "The barrier for holes is the channel's valence edge less the insulator's, and that for electrons is the insulator's conduction edge less the channel's. By our own rule, the glass's valence edge passes over one filled level for every 20 anions, which in oxides usually puts it 0.2 to 0.7 eV under the highest, and with nitrogen can put it further. Its conduction edge passes over up to as many empty levels that are spread over fewer than ten atoms.", "run_times": ["r²SCAN and HSE06 on the channel's crystal (8 atoms): 8 s on 16 vCPUs (Intel Xeon).", "melt, quench and vibrations of the glass with PET-MAD, 6 runs (120 atoms): 1,662 to 2,682 s each on 4 vCPUs (AMD EPYC).", "r²SCAN relaxation of the glass in the DFT code, 6 runs (120 atoms): 97 to 299 s each on 16 vCPUs (AMD EPYC, Intel Xeon).", "levels of the glass in the DFT code, once with HSE06 and twice with dielectric-dependent PBE0, 6 runs (120 atoms): 149 to 371 s each on 16 vCPUs (AMD EPYC, Intel Xeon).", "melt and quench of the insulator on the channel with PET-MAD, 10 runs (289 atoms): 625 to 1,471 s each on 16 vCPUs (AMD EPYC, Intel Xeon).", "r²SCAN relaxation of the stack in the DFT code, 10 runs (385 atoms): 147 to 243 s each on 16 vCPUs (AMD EPYC)."]}